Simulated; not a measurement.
{"formula": "Na3InCl6", "space_group": "P-31c", "property": "effective masses", "method": {"name": "r²SCAN+rVV10 without spin–orbit coupling or phonons, as the bare bands' conductivity masses, averaged over each edge's carriers at 300 K", "program": "The DFT code and BoltzTraP2 26.3.1", "known_error": "We have no test on bands as narrow as its holes', whose masses depend strongly on the functional, and whose real carriers often hop as small polarons, while in our tests the electrons' masses of 12 semiconductors were 8% off HSE06's."}, "notes": ["A carrier's mass is the harmonic mean over directions.", "The distance to the next band is the least at one k-point, among the states within 0.1 eV of the edge.", "Coordinates of k are in the reciprocal axes of the conventional cell.", "The remaining notes are on the crystal's structure and ground state.", "The gap of a halide in r²SCAN+rVV10 is typically 25 to 35% too narrow, by our tests."], "values": {"electron_mass_mₑ": 0.82, "electron_masses_by_direction_mₑ": {"in the ab plane": 0.9, "along c": 0.7}, "electron_density_of_states_mass_mₑ": 0.77, "effective_density_of_conduction_states_at_300_K_per_cm3": 1.7e+19, "conduction_bottom_at": "Γ", "distance_to_the_next_conduction_band_eV": 0.37, "hole_mass_mₑ": 13, "hole_masses_by_direction_mₑ": {"in the ab plane": 11, "along c": 20}, "hole_density_of_states_mass_mₑ": 20, "effective_density_of_valence_states_at_300_K_per_cm3": 2.2e+21, "valence_top_at": "near k = (0.67, −0.33, 0.08)", "distance_to_the_next_valence_band_eV": 0.0}, "structure": {"cell": {"a": 6.825, "c": 12.326}, "sites": [["Na", "2a", 0, 0, 0.25], ["Na", "4f", "1/3", "2/3", 0.5377], ["In", "2c", "1/3", "2/3", 0.25], ["Cl", "12i", 0.0444, 0.3608, 0.1279]], "relaxed_in": "r²SCAN+rVV10", "starting_structure": "a calculated one from the Materials Project"}, "ground_state": {"method": "r²SCAN+rVV10", "program": "dft", "energy_above_hull_meV_per_atom": 0, "magnetic_order": "none"}, "notes_on_the_results": {"notes": ["Two bands meet at the valence top.", "The interpolation failed our checks on a uniform k-mesh of 144 points, so these masses are from one of 405, with any finer points near the band edges."]}, "run_times": {"this_property": ["r²SCAN+rVV10 single point with band energies, 11 runs (20 atoms, 32 k-points): from 8 s (bands at 24 k-points) to 38 s (bands at 375 k-points) on 16 vCPUs (AMD EPYC), summing to 3.8 min.", "r²SCAN+rVV10 single point with band energies, 2 runs (20 atoms, 32 k-points, bands at 1 k-point): 11 to 12 s each on 4 vCPUs (AMD EPYC).", "BoltzTraP2, band interpolation and Boltzmann transport (20 atoms, 17 bands, 125 irreducible k-points): 5 s on 4 vCPUs (AMD EPYC).", "BoltzTraP2, band interpolation and Boltzmann transport (20 atoms, 17 bands, 770 irreducible k-points): 51 s on 32 vCPUs (Intel Xeon).", "Together these used 89 vCPU-minutes."]}}